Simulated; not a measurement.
{"formula": "RbNpTiO5", "space_group": "C2/c", "property": "Mössbauer parameters", "of": {"nucleus": "237Np"}, "method": {"name": "r²SCAN", "program": "dft", "known_error": "In our tests its isomer shifts missed 6 measured ones by 6 mm/s on average, of a range of 92."}, "notes": ["The parameters are for atoms at rest. They are calculated with harder PAW data than usual. Velocities are for the γ ray of 59.54 keV. They are calculated without the U, on the structure and in the magnetic order that r²SCAN+U gave. The coupling is eQVzz, for the ground level's tabulated quadrupole moment Q of +3886 mb (Stone, IAEA, INDC(NDS)-0833, 2021).", "The isomer shift is against NpAl₂, from the density at the nucleus by a straight line that is fitted to the measured shifts of 6 sites. So few sites, of which only one is in a metal, make the known error itself unsure. The one of Np(VI) was missed by 16 mm/s when it was left out of the fit. We haven't compared this nucleus's calculated couplings with measured ones.", "Spin–orbit coupling is left out, which can move the gradients at and beside Np. In our tests it moved some heavy elements' by next to nothing, and Bi's in Bi₂Se₃ by over half.", "The gradients are those of the magnetic state, whose order, uneven filling of the orbitals or slight distortion can give a site a gradient or an asymmetry that the structure's symmetry forbids.", "The remaining notes are on the crystal's structure and ground state.", "The ground state's moments on neptunium are the spins alone, without the orbital moments that spin–orbit coupling brings. The real moments on neptunium, and their order, may be quite different, or they may vanish.", "r²SCAN+U can choose the wrong magnetic order, or give one to a crystal that really has none."], "caution": "The crystal's structure or ground state is in some doubt; see the notes after the results.", "values": {"sites": {"Np": {"isomer_shift_mm_per_s": -37, "quadrupole_coupling_mm_per_s": null}}}, "structure": {"cell": {"a": 7.59, "b": 9.923, "c": 7.994, "beta": 115.62}, "sites": [["Rb", "4e", 0, 0.3357, 0.25], ["Np", "4a", 0, 0, 0], ["Ti", "4e", 0, 0.6933, 0.25], ["O", "4e", 0, 0.0588, 0.25], ["O", "8f", 0.0846, 0.1967, 0.6095], ["O", "8f", 0.1951, 0.4165, 0.895]], "relaxed_in": "r²SCAN+U (U = 1 eV on Np and 1.4 eV on Ti)", "starting_structure": "a calculated one from the Alexandria database"}, "ground_state": {"method": "r²SCAN+U", "program": "dft", "energy_above_hull_meV_per_atom": 85, "magnetic_order": "ferromagnetic", "kind_of_order_is_decided_in_this_method": false}, "notes_on_the_results": {"notes": ["At Np the calculation gives a quadrupole coupling eQVzz of ±44.39 mm/s, from Vzz = ±22.7 and η = 0.98, with Vzz in 10²¹ V/m².", "No quadrupole coupling is given as a value, since the f shell may be partly filled, and this calculation can't be relied on for which of its orbitals are filled.", "No hyperfine field is given, since at Np it usually comes mostly from the 5f electrons' orbital moment, which needs spin–orbit coupling.", "The remaining notes are on the crystal's structure and ground state.", "The magnetic order is undecided, since the lowest states are too close to rank with confidence.", "The electrons with a U may settle in several states, and this is the lowest that a search found in this cell."]}, "run_times": {"this_property": ["r²SCAN single point (16 atoms, 36 k-points, spin-polarised): 50 s on 4 vCPUs (Intel Xeon).", "r²SCAN single point (16 atoms, 160 k-points, spin-polarised): 63 s on 16 vCPUs (Intel Xeon).", "r²SCAN single point with electric field gradients (16 atoms, 160 k-points, spin-polarised, 800 eV cutoff): 2.0 min on 16 vCPUs (Intel Xeon).", "Together these used 52 vCPU-minutes."]}}